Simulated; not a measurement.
{"formula": "Mg2InAlF8", "space_group": "C2/m", "property": "relaxed structure and formation energy", "method": {"name": "r²SCAN", "program": "dft", "known_error": "On oxides and halides in our tests, it missed measured formation enthalpies by 0.07 eV per atom and volumes by 1% on average. Its competing phases and elements may have used any of our builds. Put on one zero, their energies agreed within 0.13 meV per atom in nine of ten, but about one magnetic run in fifty ended in another state."}, "notes": ["A learned potential took the relaxation's first steps, and DFT finished it. No distortion of lower symmetry was looked for, except any that an order of spins or orbitals brings, so the crystal may be unstable against one.", "The hull is built from a list of measured and predicted phases of these elements, in the same method. Most of those were relaxed by a learned potential and then loosely by DFT, which in a few left the potential's cell as it was.", "A label such as F1 counts that element's sites, in the structure's order.", "Our list of phases has no other structure of this formula, so none was compared.", "The gap of a halide in r²SCAN is typically 25 to 35% too narrow, by our tests."], "values": {"formation_energy_eV_per_atom": -3.399, "energy_above_hull_meV_per_atom": 121, "cohesive_energy_eV_per_atom": 4.77, "band_gap_eV": 3.95, "gap_is_direct": false, "least_direct_gap_eV": 4.14, "density_g_per_cm3": 3.48, "volume_Å3_per_atom": 13.62, "magnetic_order": "none", "dimensions_of_bonding": 3, "is_polar": false, "nearest_neighbours_Å": {"Al–F": 1.77, "Mg–F": 1.92, "In–F": 2.66}, "neighbours": {"Mg": "5 F at 1.92 to 2.00 Å [MgF₅ trigonal bipyramid]", "In": "6 F (4 at 2.66 and 2 at 2.76 Å) [4 more F at 3.25 Å]", "Al": "6 F (2 at 1.77 and 4 at 1.84 Å) [AlF₆ octahedron]", "F1": "1 Al at 1.77 Å and 1 Mg at 1.92 Å", "F2": "2 Mg at 1.97 and 2.00 Å (104° apart) and 1 In at 2.76 Å", "F3": "1 Al at 1.84 Å, 1 Mg at 1.94 Å and 1 In at 2.66 Å"}, "shortest_distances_of_other_pairs_Å": {"Mg–Mg": 3.13, "Mg–In": 3.39, "Mg–Al": 3.5, "In–Al": 3.59}, "lowest_mixture_of_other_formulas": [{"formula": "MgF2", "space_group": "P4_2/mnm", "share_of_atoms": 0.5, "formation_energy_eV_per_atom": -3.835, "structure_is_from": "the Materials Project"}, {"formula": "AlF3", "space_group": "R-3c", "share_of_atoms": 0.333, "formation_energy_eV_per_atom": -3.87, "structure_is_from": "the Materials Project"}, {"formula": "InF2", "space_group": "C2/c", "share_of_atoms": 0.125, "formation_energy_eV_per_atom": -2.498, "structure_is_from": "Alexandria"}, {"formula": "In", "share_of_atoms": 0.042}], "energy_above_that_mixture_meV_per_atom": 121}, "structure": {"cell": {"a": 7.945, "b": 6.017, "c": 7.184, "beta": 107.89}, "sites": [["Mg", "4i", 0.4496, 0, 0.7713], ["In", "2a", 0, 0, 0], ["Al", "2c", 0, 0, 0.5], ["F", "4i", 0.2336, 0, 0.5572], ["F", "4i", 0.3432, 0, 0.9851], ["F", "8j", 0.017, 0.2181, 0.6835]], "relaxed_in": "r²SCAN", "before_relaxation": {"source": "a calculated one from the Alexandria database", "space_group": "C2/m", "cell": {"a": 8.09, "b": 6.133, "c": 7.262, "beta": 106.04}, "sites": [["Mg", "4i", 0.4443, 0, 0.7725], ["In", "2a", 0, 0, 0], ["Al", "2c", 0, 0, 0.5], ["F", "4i", 0.23, 0, 0.5693], ["F", "4i", 0.3465, 0, 0.9958], ["F", "8j", 0.004, 0.2171, 0.6804]]}}, "notes_on_the_results": {"notes": ["Through its 5 F, Mg shares an edge with 1 Mg, and corners with 4 In and 3 Al. Through its 6 F, In shares edges with 2 Al, and corners with 8 Mg. Through its 6 F, Al shares edges with 2 In, and corners with 6 Mg.", "The formation energy is relative to hcp Mg, tetragonal In, fcc Al and F₂ molecules.", "No moments survive from a start with parallel spins.", "The band gap is indirect, from the zone-boundary point k = (0.5, 0.5, −0.5) to the zone-boundary point k = (0.5, 0.5, 0). The least direct gap lies at the zone-boundary point k = (0.5, 0.5, −0.5). Here k is in the reciprocal axes of the conventional cell."]}, "run_times": {"relaxation_and_ground_state": ["The learned potential PET-MAD, first guess at the structure, which DFT may not use (12 atoms): 15 s on 4 vCPUs (AMD EPYC).", "r²SCAN single point (12 atoms, 75 k-points, spin-polarised): 10 s on 4 vCPUs (AMD EPYC).", "r²SCAN relaxation, 2 runs (12 atoms): 8 s (240 k-points, 2 steps) and 9 s (75 k-points, 8 steps) on 16 vCPUs (AMD EPYC).", "r²SCAN single point with band energies (12 atoms, 75 k-points, bands at 127 k-points): 8 s on 16 vCPUs (AMD EPYC).", "r²SCAN single point with band energies (12 atoms, 75 k-points, bands at 46 k-points): 8 s on 4 vCPUs (AMD EPYC).", "Together these used 8.9 vCPU-minutes."]}}